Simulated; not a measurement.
{"formula": "K2EuWO4(PO4)", "space_group": "Ibca", "property": "effective masses", "method": {"name": "r²SCAN without spin–orbit coupling or phonons, as the bare bands' conductivity masses, averaged over each edge's carriers at 300 K", "program": "The DFT code and BoltzTraP2 26.3.1"}, "notes": ["A carrier's mass is the harmonic mean over directions.", "The distance to the next band is the least at one k-point, among the states within 0.1 eV of the edge.", "A density-of-states mass is that of one band with both spins which would hold as many carriers.", "Spin–orbit coupling on its heavy atoms can change the masses markedly.", "The moments are held in their order, which a real crystal may have lost at 300 K. Another order, even of nearly the same energy, can halve or double a heavy mass.", "Values are capped at 50 mₑ. A heavier mass is only rough, and the interpolation's noise can make it far too light.", "Coordinates of k are in the reciprocal axes of the conventional cell.", "The remaining notes are on the crystal's structure and ground state.", "r²SCAN puts Eu's filled 4f levels too high, which narrows the gap of a compound of divalent Eu or closes it, and its volume can be 5% too small. It also binds trivalent Eu too weakly, by about 0.6 eV for each Eu atom beyond its usual error, in our test against measurement.", "Beside the open 4f shell of trivalent Ce, Eu or Yb, the gap in r²SCAN usually opens at the 4f levels, and was 4 to 8 times too narrow in our tests on five oxides.", "r²SCAN can choose the wrong magnetic order, or give one to a crystal that really has none."], "caution": "Some of these results are doubtful; see the notes after them.", "structure": {"cell": {"a": 7.006, "b": 12.322, "c": 19.738}, "sites": [["K", "16f", 0.0341, 0.0775, 0.1562], ["Eu", "8d", 0.25, 0.3279, 0], ["W", "8e", 0, 0.25, 0.3322], ["P", "8d", 0.25, 0.0731, 0], ["O", "16f", 0.065, 0.1371, 0.7819], ["O", "16f", 0.0807, 0.1517, 0.0117], ["O", "16f", 0.2025, 0.215, 0.3835], ["O", "16f", 0.2204, 0.0011, 0.5613]], "relaxed_in": "r²SCAN", "starting_structure": "a measured one from the Crystallography Open Database"}, "values": {"electron_mass_mₑ": 49, "electron_masses_by_direction_mₑ": {"along a": 26, "along b": 44, "along c": "over 50"}, "electron_density_of_states_mass_mₑ": 19, "effective_density_of_conduction_states_at_300_K_per_cm3": 2e+21, "conduction_bottom_at": "near k = (0.21, 0.4, 0)", "distance_to_the_next_conduction_band_of_its_spin_eV": 0.0, "distance_to_the_conduction_bottom_of_the_other_spin_eV": 3.81, "hole_mass_mₑ": 12, "hole_masses_by_direction_mₑ": {"along b": 5.5, "along a": 13, "along c": "over 50"}, "hole_density_of_states_mass_mₑ": 8.1, "effective_density_of_valence_states_at_300_K_per_cm3": 5.8e+20, "valence_top_at": "zone-boundary point k = (0, 0, 1)", "distance_to_the_next_valence_band_of_its_spin_eV": 0.0, "distance_to_the_valence_top_of_the_other_spin_eV": 0.36}, "ground_state": {"method": "r²SCAN", "program": "dft", "energy_above_hull_meV_per_atom": 0, "magnetic_order": "ferromagnetic", "kind_of_order_is_decided_in_this_method": false}, "notes_on_the_results": {"notes": ["The conduction band comes within 0.02 eV of its bottom at the zone-boundary point k = (0, 0, 1) too.", "Electrons, whose edge lies at a point near k = (0.21, 0.4, 0): 25.6 mₑ along a, 44.5 along b and over 22000 along c, with a harmonic mean of 48.7. Their band comes within 0.02 eV of that edge at the zone-boundary point k = (0, 0, 1), where the gap counts as direct. Their density-of-states mass, that of one band with both spins which would hold as many carriers as all their valleys do, is 18.6 mₑ. Two bands of one spin meet at the edge, to within 5 meV. The other spin's edge lies about 3.81 eV higher.", "Holes, whose edge lies at the zone-boundary point k = (0, 0, 1): 5.52 mₑ along b, 13.3 along a and 1200 along c, with a harmonic mean of 11.7. Their density-of-states mass, that of one band with both spins which would hold as many carriers as all their valleys do, is 8.14 mₑ. At the edge's own wavevector, the next band of its spin lies 0.14 eV lower. Among the states within 0.1 eV of the edge, that vertical distance falls to zero. The other spin's edge lies about 0.36 eV lower.", "The gap of these bands, 0.70 eV, is well under HSE06's, 3.54, so their edges may be other states than the real ones, or have other shapes.", "A check of the slopes at some points suggests that the interpolation makes the holes about 9% too heavy.", "The remaining notes are on the crystal's structure and ground state.", "Its Eu has a moment of about 6 μB, which marks it as trivalent, or nearly so. The real trivalent ion has no moment in its ground state, since its orbital moment, which is left out here, cancels its spin. r²SCAN also puts its one empty majority-spin 4f level at or just above the Fermi level, which closes any real gap or makes it far too narrow.", "The magnetic order is undecided, since the lowest states are too close to rank with confidence."], "on_the_method": {"known_error": "We have no test on magnets or on bands as narrow as its electrons' and holes', whose masses depend strongly on the functional, and whose real carriers often hop as small polarons."}}, "run_times": {"this_property": ["r²SCAN single point with band energies, 8 runs (52 atoms, 48 k-points, spin-polarised): from 38 s (bands at 2 k-points) to 8.2 min (bands at 160 k-points) on 16 vCPUs (AMD EPYC), summing to 28 min.", "BoltzTraP2, band interpolation and Boltzmann transport (52 atoms, 21 bands, 188 irreducible k-points): 5 s on 4 vCPUs (Intel Xeon).", "Together these used 7.6 vCPU-hours."]}}